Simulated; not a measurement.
{"formula": "Tb(OH)3", "space_group": "P6_3/m", "property": "relaxed structure and formation energy", "method": {"name": "r²SCAN", "program": "our DFT code", "known_error": "On compounds of trivalent lanthanides with 4f in the core in our tests, it missed measured volumes by 1.5% and five formation enthalpies by 0.1 eV per atom on average. Its competing phases and elements may have used one too. Put on one zero, their energies agreed within 0.13 meV per atom in nine of ten, but about one magnetic run in fifty ended in another state."}, "notes": ["A learned potential took the relaxation's first steps, and DFT finished it. No distortion of lower symmetry was looked for, except any that an order of spins or orbitals brings, so the crystal may be unstable against one.", "The hull is built from a list of measured and predicted phases of these elements, in the same method. Most of those were relaxed by a learned potential and then loosely by DFT, which in a few left the potential's cell as it was.", "The formation energy leaves out zero-point energy, which matters with so much hydrogen.", "Tb is calculated as trivalent, with its 4f electrons held in the core, so their moment and levels are left out. Its PAW file is pslibrary's, regenerated with an added f projector that was set by agreement with VASP.", "The gap in r²SCAN is usually too narrow, but the 4f levels that are left out, above all Pr's and Tb's, can really lie inside a wide gap, and make the real one narrower still."], "structure": {"cell": {"a": 6.28, "c": 3.556}, "sites": [["Tb", "2c", "1/3", "2/3", 0.25], ["O", "6h", 0.3951, 0.0834, 0.25], ["H", "6h", 0.2761, 0.1373, 0.25]], "relaxed_in": "r²SCAN", "before_relaxation": {"source": "a measured one from the Crystallography Open Database", "space_group": "P6_3/m", "cell": {"a": 6.308, "c": 3.6}, "sites": [["Tb", "2c", "1/3", "2/3", 0.25], ["O", "6h", 0.3946, 0.0829, 0.25], ["H", "6h", 0.2754, 0.1328, 0.25]]}}, "values": {"formation_energy_eV_per_atom": -2.118, "energy_above_hull_meV_per_atom": 0, "band_gap_eV": 4.35, "gap_is_direct": true, "least_direct_gap_eV": 4.35, "density_g_per_cm3": 5.74, "volume_Å3_per_atom": 8.67, "magnetic_order_without_4f_moments": "none", "dimensions_of_bonding": 3, "is_polar": false, "nearest_neighbours_Å": {"O–H": 0.96, "Tb–O": 2.42}, "neighbours": {"Tb": "9 O (6 at 2.42 and 3 at 2.45 Å) [TbO₉ tricapped trigonal prism]", "O": "1 H at 0.96 Å and 3 Tb (2 at 2.42 and 1 at 2.45 Å)", "H": "1 O at 0.96 Å, facing 2 O at 2.34 Å (O–H···O 115°)"}, "shortest_distances_of_other_pairs_Å": {"Tb–Tb": 3.56}, "lowest_mixture_of_other_formulas": [{"formula": "TbO(OH)", "space_group": "P2_1/m", "share_of_atoms": 0.571, "formation_energy_eV_per_atom": -2.873, "structure_is_from": "the Materials Project"}, {"formula": "H2O", "space_group": "Cmc2_1", "share_of_atoms": 0.429, "formation_energy_eV_per_atom": -1.045, "structure_is_from": "the Materials Project"}], "energy_above_that_mixture_meV_per_atom": -28}, "measured": ["Measured at an unlisted temperature: a = 6.308 Å and c = 3.600 Å (Beall et al., Acta Crystallographica B 33, 3134, 1977; COD 2106244). The relaxed volume is 2.1% smaller. In the measured cell, the relaxed fractional coordinates put every atom within 0.03 Å of its measured place.", "The measured net moment is 9 μB per formula unit, along c, by magnetisation measurements, on a single crystal (Wolf et al., Journal of Applied Physics, 1968). The calculation holds the 4f electrons of Tb in the core, and so leaves out their moments.", "The measured standard entropy is 18.34 J/(K·mol of atoms), at 298.15 K (quoted by Pan and Zhu, arXiv:2405.03515, 2024).", "A measured moment includes the orbital part, which a calculation without spin–orbit coupling leaves out.", "Measured: density 5660 kg/m³ (hexagonal).", "Measured: density 5.72 g/cm³.", "Measured: volume 8.86 Å³/atom (diffraction)."], "notes_on_the_results": {"notes": ["The formation energy is relative to hcp Tb (with weak ferromagnetic 5d moments in r²SCAN; another order or stacking of that metal may lie slightly lower), O₂ molecules and H₂ molecules.", "Only estimates put some other structures of this formula higher, so one may still be lower. They rest partly on stored DFT results in VASP's r²SCAN, shifted by a fit to the scale of our DFT code's r²SCAN, and partly on a structure that a learned potential relaxed, and DFT didn't. The nearest are in space groups P6_3, P2_1/m and R-3, and are estimated to lie about 5, 5 and 35 meV per atom higher.", "The relaxed crystal is itself among the listed phases, one from the Materials Project, and the Materials Project or the COD lists a sample in its space group.", "Formation energies here have false steps from one lanthanide to the next. In our tests against measurement, and relative to La₂O₃, the sesquioxides in plain r²SCAN are bound too weakly by 0.4 eV for each Pr, 0.25 for Nd and 0.1 for Sm, and too strongly for Tb to Tm. The steps are smaller in alloys. The energy above the hull mostly cancels these steps. These calculations overstate the lanthanides' contraction. In our r²SCAN tests against measured cells, insulators' volumes were typically 2% too large with Pr or Nd and 1 to 2% too small with Dy to Tm, against 0.5% too large with Y, La or Lu.", "No moments survive from a start with parallel spins.", "The band gap is direct, at Γ."]}, "run_times": {"relaxation_and_ground_state": ["Our DFT code, r²SCAN single point, 2 runs (14 atoms): 6 s (396 k-points) and 8 s (112 k-points, spin-polarised) on 4 vCPUs (AMD EPYC).", "Our DFT code, r²SCAN relaxation (14 atoms, 112 k-points, 8 steps): 8 s on 4 vCPUs (AMD EPYC).", "Our DFT code, r²SCAN single point with band energies, 2 runs (14 atoms, 112 k-points): 6 s (bands at 3 k-points) and 10 s (bands at 91 k-points) on 4 vCPUs (AMD EPYC).", "Together these used 2.5 vCPU-minutes."]}}